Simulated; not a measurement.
{"formula": "C3H10Mn2N2Se2", "space_group": "Cmc2_1", "property": "band gap", "method": {"name": "HSE06, without phonons or spin–orbit coupling", "program": "dft", "known_error": "In our tests on eight chalcogenides of divalent manganese, HSE06 missed the measured gap by 0.3 eV on average, and was about 1 eV too narrow in the one oxide."}, "notes": ["Excitations within a partly filled d shell can absorb light far below this gap.", "Coordinates of k are in the reciprocal axes of the conventional cell.", "The remaining notes are on the crystal's structure and ground state.", "r²SCAN+rVV10 can choose the wrong magnetic order, or give one to a crystal that really has none."], "caution": "The crystal's structure or ground state is in some doubt; see the notes after the results.", "values": {"band_gap_eV": 3.98, "gap_type": "direct", "valence_top_at": "zone-boundary point k = (1, 0, 0)", "conduction_bottom_at": "zone-boundary point k = (1, 0, 0)", "least_direct_gap_eV": 3.98}, "structure": {"cell": {"a": 20.244, "b": 6.594, "c": 6.54}, "sites": [["N", "8b", 0.1247, 0.1946, 0], ["H", "4a", 0, 0.0116, 0.0043], ["H", "4a", 0, 0.2136, 0.182], ["H", "8b", 0.0608, 0.4311, 0.93], ["H", "8b", 0.0611, 0.231, 0.7531], ["H", "8b", 0.1293, 0.0405, -0.0137], ["H", "8b", 0.1278, 0.2256, 0.1532], ["Mn", "8b", 0.2101, 0.3426, 0.8643], ["C", "4a", 0, 0.1775, 0.0181], ["C", "8b", 0.0614, 0.2655, 0.9168], ["Se", "8b", 0.184, 0.3026, 0.4881]], "relaxed_in": "r²SCAN+rVV10", "starting_structure": "a measured one from the Crystallography Open Database"}, "ground_state": {"method": "r²SCAN+rVV10", "program": "dft", "energy_above_hull_meV_per_atom": 57, "band_gap_eV": 2.69, "magnetic_order": "antiferromagnetic"}, "notes_on_the_results": {"notes": ["The conduction bands are as low at Γ, to within 0.01 eV.", "The remaining notes are on the crystal's structure and ground state.", "A non-collinear magnetic order, of which none was calculated, is likely to be lower."]}, "run_times": {"this_property": ["HSE06 single point with band energies (38 atoms, 20 k-points, bands at 4 k-points, spin-polarised): 3.4 min on 16 vCPUs (AMD EPYC)."]}}